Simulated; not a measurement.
{"formula": "Ti3Sn", "space_group": "Pm-3m", "property": "optical response and colour of a metal", "method": {"name": "r²SCAN", "program": "dft", "known_error": "In our tests on 21 metals, its reflectance near 633 nm missed the measured one by 4 percentage points in the median, but by 19 to 28 in copper, TiN and AuAl₂, and in an earlier test by 38 in VN."}, "notes": ["The spectrum is that of independent particles, without local fields or spin–orbit coupling. The free electrons' damping isn't calculated, but taken as 0.1 eV. The transitions between bands are smeared by 0.1 eV, and their lifetimes, which would smooth peaks and dips, are left out.", "A reflectance is a flat surface's at normal incidence, and the colour is that of its mirror reflection in daylight. They and ε are means over polarisations. The film is free-standing and has that mean ε, and the sunlight is AM1.5G. The sphere is far smaller than the wavelength, and a value for a range is a mean over photon energy. The dip is the lowest clear local minimum from 390 to 750 nm, and its place is only rough.", "These are the figures of the magnetic order that is given, and can change much with that order. The plasma energy and colour can be far off if the moments are false.", "The lowest plasmon is taken as the first energy at which ε₁ rises through zero with an ε₂ under 2, or under 5 if that zero is sharp. The strongest peak of energy loss can lie far higher. Over 8 eV ε₁ often grazes zero, so the plasmon can be many eV wide, and another zero could have counted. Its energy hasn't been tested against measurement.", "The remaining notes are on the crystal's structure and ground state.", "A real form can lie above another if it is made at high pressure or temperature. DFT can also misrank two forms, as r²SCAN puts rutile above anatase, and hcp Co above bcc.", "r²SCAN can give a metal moments that are too large, or that the real one lacks, and can choose the wrong order."], "caution": "The crystal's structure or ground state is in some doubt; see the notes after the results.", "structure": {"cell": {"a": 4.192}, "sites": [["Ti", "3c", 0, 0.5, 0.5], ["Sn", "1a", 0, 0, 0]], "relaxed_in": "r²SCAN", "starting_structure": "a calculated one from the Materials Project"}, "values": {"unscreened_plasma_energy_of_free_electrons_eV": 3.42, "lowest_plasmon_eV": 16.82, "interband_onset_eV": null, "reflectance_percent": {"450 nm": 50, "550 nm": 55, "633 nm": 55, "650 nm": 56}, "permittivity_at_633_nm": {"ε1": -1.1, "ε2": 21}, "dip_in_reflectance": {"wavelength_nm": 400, "reflectance_percent": 41}, "interband_ε2": {"0.5 eV": 44, "0.75 eV": 42, "1 eV": 42, "1.25 eV": 29, "1.5 eV": 20, "2 eV": 20, "3 eV": 10, "5 eV": 6.7}, "plasmonic_quality_−ε1/ε2_at_633_nm": 0.05, "colour_CIELAB": {"L*": 79, "a*": -2, "b*": 5, "C*": 6}, "sunlight_absorbed_by_an_opaque_piece_percent": 44, "daylight_through_a_10_nm_film_percent": 24, "absorption_of_a_small_sphere_in_water_um2_per_um3": {"400 to 700 nm": 17, "700 to 1350 nm": 5.3}, "mean_interband_ε2_from_800_to_2500_nm": 35}, "ground_state": {"method": "r²SCAN", "program": "dft", "energy_above_hull_meV_per_atom": 41, "magnetic_order": "ferromagnetic"}, "notes_on_the_results": {"notes": ["The mean ε₁ first rises through zero at 0.58 eV, but with an ε₂ of 46 that is too damped to count as a plasmon. The lowest zero that is sharp, or has little loss, is the plasmon at 16.82 eV.", "Up to 8 eV, the mean ε₂ of the transitions between bands has a local peak of 9.9 at 5.8 eV. It is already over 1 at 0.3 eV, the lowest energy that is looked at, so no onset is given. A clear window, in which it stays under 1 just above the plasmon, is looked for only where the plasmon lies under 5 eV.", "The absorption of a small sphere of it in water has no strong, clear peak between 0.5 and 5 eV, but rises to 68 μm² per μm³ by 5 eV. The sphere's plasmon needs ε₁ near −3.5 and a small ε₂.", "The remaining notes are on the crystal's structure and ground state.", "The crystal lies 41 meV per atom above another structure of this formula, one built by analogy in space group Pm-3n."]}, "run_times": {"this_property": ["r²SCAN single point with independent-particle optics (4 atoms, 3,456 k-points, 38 empty bands, spin-polarised): 10 min on 4 vCPUs (Intel Xeon)."]}}